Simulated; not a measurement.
{"formula": "VMn2Ru", "space_group": "F-43m", "property": "optical response and colour of a metal", "method": {"name": "r²SCAN", "program": "dft", "known_error": "In our tests on 21 metals, its reflectance near 633 nm missed the measured one by 4 percentage points in the median, but by 19 to 28 in copper, TiN and AuAl₂, and in an earlier test by 38 in VN."}, "notes": ["The spectrum is that of independent particles, without local fields or spin–orbit coupling. The free electrons' damping isn't calculated, but taken as 0.1 eV. The transitions between bands are smeared by 0.1 eV, and their lifetimes, which would smooth peaks and dips, are left out.", "A reflectance is a flat surface's at normal incidence, and the colour is that of its mirror reflection in daylight. They and ε are means over polarisations. The film is free-standing and has that mean ε, and the sunlight is AM1.5G. The sphere is far smaller than the wavelength, and a value for a range is a mean over photon energy. The dip is the lowest clear local minimum from 390 to 750 nm, and its place is only rough.", "These are the figures of the magnetic order that is given, and can change much with that order. The plasma energy and colour can be far off if the moments are false.", "The lowest plasmon is taken as the first energy at which ε₁ rises through zero with an ε₂ under 2, or under 5 if that zero is sharp. The strongest peak of energy loss can lie far higher. Over 8 eV ε₁ often grazes zero, so the plasmon can be many eV wide, and another zero could have counted. Its energy hasn't been tested against measurement.", "The remaining notes are on the crystal's structure and ground state.", "r²SCAN can give a metal moments that are too large, or that the real one lacks, and can choose the wrong order.", "r²SCAN's large moments on Mn made several metals' volumes over 5% too large in our tests."], "structure": {"cell": {"a": 6.023}, "sites": [["V", "4a", 0, 0, 0], ["Mn", "4b", 0.5, 0.5, 0.5], ["Mn", "4c", 0.25, 0.25, 0.25], ["Ru", "4d", 0.75, 0.75, 0.75]], "relaxed_in": "r²SCAN", "starting_structure": "a calculated one from the Open Quantum Materials Database"}, "values": {"unscreened_plasma_energy_of_free_electrons_eV": 4.16, "lowest_plasmon_eV": 14.37, "interband_onset_eV": null, "reflectance_percent": {"450 nm": 56, "550 nm": 58, "633 nm": 55, "650 nm": 54}, "permittivity_at_633_nm": {"ε1": 9.5, "ε2": 28}, "dip_in_reflectance": {"wavelength_nm": 700, "reflectance_percent": 51}, "interband_ε2": {"0.5 eV": 64, "0.75 eV": 45, "1 eV": 38, "1.25 eV": 25, "1.5 eV": 24, "2 eV": 28, "3 eV": 19, "5 eV": 11}, "colour_CIELAB": {"L*": 80, "a*": -1, "b*": 1, "C*": 1}, "sunlight_absorbed_by_an_opaque_piece_percent": 41, "daylight_through_a_10_nm_film_percent": 16, "absorption_of_a_small_sphere_in_water_um2_per_um3": {"400 to 700 nm": 11, "700 to 1350 nm": 5.1}, "mean_interband_ε2_from_800_to_2500_nm": 37}, "ground_state": {"method": "r²SCAN", "program": "dft", "energy_above_hull_meV_per_atom": 58, "magnetic_order": "ferrimagnetic"}, "notes_on_the_results": {"notes": ["The mean ε₁ first rises through zero at 1.28 eV, but with an ε₂ of 26 that is too damped to count as a plasmon. The lowest zero that is sharp, or has little loss, is the plasmon at 14.37 eV.", "Up to 8 eV, the mean ε₂ of the transitions between bands has a local peak of 29 at 2.1 eV. It is already over 1 at 0.3 eV, the lowest energy that is looked at, so no onset is given. A clear window, in which it stays under 1 just above the plasmon, is looked for only where the plasmon lies under 5 eV.", "The absorption of a small sphere of it in water has no strong, clear peak between 0.5 and 5 eV, but rises to 47 μm² per μm³ by 5 eV. The sphere's plasmon needs ε₁ near −3.5 and a small ε₂."]}, "run_times": {"this_property": ["r²SCAN single point with independent-particle optics (4 atoms, 16×16×16 k-mesh, 70 bands, k·p interpolation between the k-points, spin-polarised): 2.2 min on 4 vCPUs (Intel Xeon)."]}}